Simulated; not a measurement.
{"series": "Zn on Si's site in β-Si3N4, at each charge, as a scatterer of heat", "what_changes": "the charge", "about": "These values are gathered from the members' own records, and the series may have further members that aren't given here. A pair of members is compared in the methods that have both. The methods disagree on it if two put it in opposite orders, each by more than any stated margin, and it's otherwise too close to tell if one is within that margin. Signs are counted likewise. A percentage is null where the mean size is within the margin. Agreement between methods doesn't show that they're right.", "quantities": [{"quantity": "the thermal resistivity that 1e20 defects per cm³ add at 300 K, in m K/kW", "methods_and_checks": ["Each value is from VASP's force constants in that method, our T-matrix for one defect, and phono3py's Boltzmann equation, with our own sum over the three lowest branches. HSE06 and PBEsol take part of their force constants from r²SCAN, so the three aren't independent. Scattering by free carriers is left out, and for dopants that give them the measured added resistivity is typically four times r²SCAN's. For other impurities r²SCAN's is typically off by a factor of 1.6, either way. Both missed our pass mark of 1.5. Defects nearly always lower the conductivity, so the tally of signs says little here."], "members": [{"member": "a charge of 0", "note": "It's rough in every method, for a reason that its own record gives. Our conductivity of pure β-Si3N4 is 1.5 to 2 times the measured one.", "r²SCAN": 9.24, "HSE06": 9.4, "PBEsol": 11.5}, {"member": "a charge of −2", "note": "Our conductivity of pure β-Si3N4 is 1.5 to 2 times the measured one.", "r²SCAN": 7.4, "HSE06": 7.46, "PBEsol": 8.76}], "agreement": {"all methods": {"on_each_member's_sign": {"agree": 2, "disagree": 0}, "on_each_pair's_order": {"agree": 1, "disagree": 0}}, "HSE06 against r²SCAN": {"on_each_member's_sign": {"agree": 2, "disagree": 0}, "on_each_pair's_order": {"agree": 1, "disagree": 0}, "mean_difference": 0.11, "mean_absolute_difference_as_percent_of_the_mean_size": 1.3, "mean_absolute_difference_in_changes_between_members_as_percent_of_their_mean_size": 5.4}, "PBEsol against r²SCAN": {"on_each_member's_sign": {"agree": 2, "disagree": 0}, "on_each_pair's_order": {"agree": 1, "disagree": 0}, "mean_difference": 1.81, "mean_absolute_difference_as_percent_of_the_mean_size": 21.8, "mean_absolute_difference_in_changes_between_members_as_percent_of_their_mean_size": 48.9}}}, {"quantity": "the fall in the conductivity, as a mean over directions, at 300 K with 1e20 defects per cm³, in per cent", "methods_and_checks": ["Each value is from VASP's force constants in that method, our T-matrix for one defect, and phono3py's Boltzmann equation, with our own sum over the three lowest branches. HSE06 and PBEsol take part of their force constants from r²SCAN, so the three aren't independent. Scattering by free carriers is left out, and for dopants that give them the measured added resistivity is typically four times r²SCAN's. For other impurities r²SCAN's is typically off by a factor of 1.6, either way. Both missed our pass mark of 1.5. Defects nearly always lower the conductivity, so the tally of signs says little here."], "members": [{"member": "a charge of 0", "note": "It's rough in every method, for a reason that its own record gives. Our conductivity of pure β-Si3N4 is 1.5 to 2 times the measured one.", "r²SCAN": 65.8, "HSE06": 66.1, "PBEsol": 65.5}, {"member": "a charge of −2", "note": "Our conductivity of pure β-Si3N4 is 1.5 to 2 times the measured one.", "r²SCAN": 60.6, "HSE06": 60.7, "PBEsol": 59.1}], "agreement": {"margin": 1.0, "all methods": {"on_each_member's_sign": {"agree": 2, "disagree": 0}, "on_each_pair's_order": {"agree": 1, "disagree": 0}}, "HSE06 against r²SCAN": {"on_each_member's_sign": {"agree": 2, "disagree": 0}, "on_each_pair's_order": {"agree": 1, "disagree": 0}, "mean_difference": 0.2, "mean_absolute_difference_as_percent_of_the_mean_size": 0.3, "mean_absolute_difference_in_changes_between_members_as_percent_of_their_mean_size": 3.8}, "PBEsol against r²SCAN": {"on_each_member's_sign": {"agree": 2, "disagree": 0}, "on_each_pair's_order": {"agree": 1, "disagree": 0}, "mean_difference": -0.9, "mean_absolute_difference_as_percent_of_the_mean_size": 1.4, "mean_absolute_difference_in_changes_between_members_as_percent_of_their_mean_size": 23.1}}}, {"quantity": "the guest's mean stiffness against being moved alone, as a change in per cent from that of the atom that it replaces", "methods_and_checks": ["Each value is from VASP's force constants in that method, our T-matrix for one defect, and phono3py's Boltzmann equation, with our own sum over the three lowest branches. HSE06 and PBEsol take part of their force constants from r²SCAN, so the three aren't independent. Scattering by free carriers is left out, and for dopants that give them the measured added resistivity is typically four times r²SCAN's. For other impurities r²SCAN's is typically off by a factor of 1.6, either way. Both missed our pass mark of 1.5."], "members": [{"member": "a charge of 0", "note": "It's rough in every method, for a reason that its own record gives. Our conductivity of pure β-Si3N4 is 1.5 to 2 times the measured one.", "r²SCAN": -57.0, "HSE06": -58.0, "PBEsol": -57.0}, {"member": "a charge of −2", "note": "Our conductivity of pure β-Si3N4 is 1.5 to 2 times the measured one.", "r²SCAN": -55.0, "HSE06": -56.0, "PBEsol": -56.0}], "agreement": {"margin": 2.0, "all methods": {"on_each_member's_sign": {"agree": 2, "disagree": 0}, "on_each_pair's_order": {"agree": 0, "disagree": 0, "too_close_to_tell": 1}}, "HSE06 against r²SCAN": {"on_each_member's_sign": {"agree": 2, "disagree": 0}, "on_each_pair's_order": {"agree": 0, "disagree": 0, "too_close_to_tell": 1}, "mean_difference": -1.0, "mean_absolute_difference_as_percent_of_the_mean_size": 1.8, "mean_absolute_difference_in_changes_between_members_as_percent_of_their_mean_size": null}, "PBEsol against r²SCAN": {"on_each_member's_sign": {"agree": 2, "disagree": 0}, "on_each_pair's_order": {"agree": 0, "disagree": 0, "too_close_to_tell": 1}, "mean_difference": -0.5, "mean_absolute_difference_as_percent_of_the_mean_size": 0.9, "mean_absolute_difference_in_changes_between_members_as_percent_of_their_mean_size": null}}}]}